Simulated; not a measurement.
{"formula": "C10H10Br2Cu2N2", "space_group": "P-1", "property": "electric field gradients and quadrupole couplings", "method": {"name": "r²SCAN+rVV10", "program": "dft", "known_error": "In our tests on 74 crystals, 83 quadrupole couplings of various elements lay typically 10% from the measured ones, and within 25% four times in five, though small ones can be far off."}, "notes": ["The gradients are for atoms at rest. Vzz is the tensor's principal value of largest size. A coupling is the size of eQVzz/h, for the isotope's tabulated quadrupole moment Q (Stone, IAEA, INDC(NDS)-0833, 2021). A site's number counts its element's sites in the structure's order.", "Our tests had no ²H, and no ¹⁴N in a molecule. Where water or a CH₃, NH₃ or NH₄ group turns, a measured coupling is an average, and can be far smaller.", "The remaining notes are on the crystal's structure and ground state.", "r²SCAN binds monovalent Cu in halides too weakly against divalent Cu and the metal, by 0.3 to 0.5 eV for each Cu atom in our tests against measurement. So it makes the real CuCl, CuBr and CuI unstable, and halides with less Cu too stable.", "r²SCAN+rVV10 puts Cu's and Ag's filled d levels too high, so such a compound's gap is typically 0.6 to 1.1 eV too narrow, and can close."], "caution": "Some of these results are doubtful; see the notes after them.", "values": {"sites": {"N1": {"Vzz_1e21_V_per_m2": -6.04, "asymmetry": 0.15, "isotope": "14N", "quadrupole_coupling_size_MHz": 2.99, "highest_NQR_line_MHz": 2.35}, "N2": {"Vzz_1e21_V_per_m2": -5.82, "asymmetry": 0.13, "isotope": "14N", "quadrupole_coupling_size_MHz": 2.87, "highest_NQR_line_MHz": 2.25}, "H1": {"Vzz_1e21_V_per_m2": 2.76, "asymmetry": 0.04, "isotope": "2H", "quadrupole_coupling_size_MHz": 0.19, "highest_NQR_line_MHz": 0.145}, "H2": {"Vzz_1e21_V_per_m2": 2.75, "asymmetry": 0.04, "isotope": "2H", "quadrupole_coupling_size_MHz": 0.19, "highest_NQR_line_MHz": 0.145}, "H3": {"Vzz_1e21_V_per_m2": 2.77, "asymmetry": 0.05, "isotope": "2H", "quadrupole_coupling_size_MHz": 0.191, "highest_NQR_line_MHz": 0.146}, "H4": {"Vzz_1e21_V_per_m2": 2.74, "asymmetry": 0.06, "isotope": "2H", "quadrupole_coupling_size_MHz": 0.189, "highest_NQR_line_MHz": 0.145}, "H5": {"Vzz_1e21_V_per_m2": 2.7, "asymmetry": 0.05, "isotope": "2H", "quadrupole_coupling_size_MHz": 0.186, "highest_NQR_line_MHz": 0.142}, "H6": {"Vzz_1e21_V_per_m2": 2.71, "asymmetry": 0.04, "isotope": "2H", "quadrupole_coupling_size_MHz": 0.187, "highest_NQR_line_MHz": 0.142}, "H7": {"Vzz_1e21_V_per_m2": 2.78, "asymmetry": 0.07, "isotope": "2H", "quadrupole_coupling_size_MHz": 0.192, "highest_NQR_line_MHz": 0.147}, "H8": {"Vzz_1e21_V_per_m2": 2.76, "asymmetry": 0.09, "isotope": "2H", "quadrupole_coupling_size_MHz": 0.191, "highest_NQR_line_MHz": 0.147}, "H9": {"Vzz_1e21_V_per_m2": 2.86, "asymmetry": 0.04, "isotope": "2H", "quadrupole_coupling_size_MHz": 0.197, "highest_NQR_line_MHz": 0.15}, "H10": {"Vzz_1e21_V_per_m2": 2.85, "asymmetry": 0.04, "isotope": "2H", "quadrupole_coupling_size_MHz": 0.197, "highest_NQR_line_MHz": 0.15}, "Cu1": {"Vzz_1e21_V_per_m2": -5.09, "asymmetry": 0.45, "Vzz_axis": "towards a neighbouring N", "isotope": "63Cu", "quadrupole_coupling_size_MHz": 27.1, "highest_NQR_line_MHz": 14.0}, "Cu2": {"Vzz_1e21_V_per_m2": 8.96, "asymmetry": 0.64, "Vzz_axis": "at 86° to its shortest bond (to N)", "isotope": "63Cu", "quadrupole_coupling_size_MHz": 47.7, "highest_NQR_line_MHz": 25.4}, "C1": {"Vzz_1e21_V_per_m2": 1.0, "asymmetry": 0.66}, "C2": {"Vzz_1e21_V_per_m2": 1.03, "asymmetry": 0.65}, "C3": {"Vzz_1e21_V_per_m2": 2.76, "asymmetry": 0.65}, "C4": {"Vzz_1e21_V_per_m2": 2.74, "asymmetry": 0.66}, "C5": {"Vzz_1e21_V_per_m2": -2.38, "asymmetry": 0.63}, "C6": {"Vzz_1e21_V_per_m2": -2.41, "asymmetry": 0.61}, "C7": {"Vzz_1e21_V_per_m2": 2.94, "asymmetry": 0.34}, "C8": {"Vzz_1e21_V_per_m2": 2.74, "asymmetry": 0.35}, "C9": {"Vzz_1e21_V_per_m2": 3.24, "asymmetry": 0.09}, "C10": {"Vzz_1e21_V_per_m2": 3.29, "asymmetry": 0.07}, "Br1": {"Vzz_1e21_V_per_m2": 11.7, "asymmetry": 0.89, "isotope": "79Br", "quadrupole_coupling_size_MHz": 87.3, "highest_NQR_line_MHz": 49.1}, "Br2": {"Vzz_1e21_V_per_m2": 21.3, "asymmetry": 0.72, "isotope": "79Br", "quadrupole_coupling_size_MHz": 159, "highest_NQR_line_MHz": 86.1}}}, "structure": {"cell": {"a": 7.953, "b": 8.91, "c": 9.222, "alpha": 118.73, "beta": 94.11, "gamma": 101.59}, "sites": [["N", "2i", 0.22, 0.0985, 0.3853], ["N", "2i", 0.2149, 0.0666, 0.6752], ["H", "2i", 0.0243, 0.3962, 0.5564], ["H", "2i", 0.02, 0.3722, 0.8021], ["H", "2i", 0.1694, 0.3819, 0.4158], ["H", "2i", 0.1491, 0.3202, 0.9278], ["H", "2i", 0.2477, 0.5036, 0.6382], ["H", "2i", 0.2448, 0.477, 0.8698], ["H", "2i", 0.3338, 0.8553, 0.1448], ["H", "2i", 0.3086, 0.7908, 0.6493], ["H", "2i", 0.4198, 0.6062, 0.1519], ["H", "2i", 0.4051, 0.5722, 0.4013], ["Cu", "2i", 0.1898, 0.1039, 0.1759], ["Cu", "2i", 0.2183, 0.0438, 0.8733], ["C", "2i", 0.1553, 0.3845, 0.5334], ["C", "2i", 0.1471, 0.3509, 0.8268], ["C", "2i", 0.1873, 0.2228, 0.5266], ["C", "2i", 0.184, 0.2067, 0.6727], ["C", "2i", 0.266, 0.96, 0.3899], ["C", "2i", 0.2613, 0.9428, 0.5347], ["C", "2i", 0.3241, 0.8369, 0.2522], ["C", "2i", 0.3102, 0.8004, 0.5363], ["C", "2i", 0.3727, 0.6996, 0.2572], ["C", "2i", 0.3648, 0.6806, 0.3995], ["Br", "2i", 0.064, 0.7937, 0.8921], ["Br", "2i", 0.449, 0.2459, 0.1146]], "relaxed_in": "r²SCAN+rVV10", "starting_structure": "a measured one from the Crystallography Open Database"}, "ground_state": {"method": "r²SCAN+rVV10", "program": "dft", "energy_above_hull_meV_per_atom": 198, "magnetic_order": "none"}, "notes_on_the_results": {"notes": ["By Löwdin's projections, Cu1's d orbitals hold 9.81 electrons, and dxy + dx²−y² − (dxz + dyz)/2 − dz² is +0.08, with z along the axis of Vzz; Cu2's d orbitals hold 9.79 electrons, and dxy + dx²−y² − (dxz + dyz)/2 − dz² is −0.06, with z along the axis of Vzz. These counts move charge from anions to cations, so they compare only between sites with like neighbours, and to about 0.03 electron. A positive imbalance makes Vzz more positive, but uneven p orbitals, which aren't counted, often outweigh it.", "Where the asymmetry is near 1, Vzz's sign and axis say little.", "The remaining notes are on the crystal's structure and ground state.", "Its volume ends 5% smaller than in the measured structure from which it began. The calculation leaves out thermal and zero-point expansion."]}, "run_times": {"this_property": ["r²SCAN+rVV10 single point with electric field gradients (52 atoms, 80 k-points): 37 s on 16 vCPUs (AMD EPYC).", "r²SCAN+rVV10 single point (52 atoms, 80 k-points): 47 s on 16 vCPUs (AMD EPYC).", "Together these used 22 vCPU-minutes."]}}